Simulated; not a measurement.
{"formula": "FeP2O6", "space_group": "C2/c", "property": "phonon spectrum", "method": {"name": "harmonic phonons by finite displacements in r²SCAN+U", "program": "Our DFT code for the forces and phonopy 4.13 for the interpolation, with our own scripts for the force constants and sums", "known_error": "In our tests of r²SCAN, 11 of 136 crystals with a measured structure had an imaginary mode, and in 7 crystals whose lowest mode was at 20i to 73i cm⁻¹, VASP's lay within 9 cm⁻¹ of it."}, "notes": ["The force constants are from frozen waves at 6 distinct wavevectors, on a superlattice that is at least 14 Å across.", "The LO–TO splitting is from Born charges and ε∞ found by perturbation theory in our DFT code with PBEsol+U, on the crystal as relaxed in PBEsol+U, with a U of 3.5 eV on Fe, so the longitudinal modes and the highest frequency are less sure than the rest.", "The optical frequencies at Γ are without the shift of the longitudinal modes.", "The zone's boundary is listed only where a wave doubles the cell.", "A negative frequency is an imaginary one.", "Wavevectors q are in the reciprocal axes of the conventional cell.", "The remaining notes are on the crystal's structure and ground state.", "In our tests on oxides, the gap in r²SCAN with a U missed measured ones by 0.5 eV on average, and was about as often too wide as too narrow.", "r²SCAN+U can choose the wrong magnetic order, or give one to a crystal that really has none."], "caution": "Some of these results are doubtful; see the notes after them.", "structure": {"cell": {"a": 11.972, "b": 8.397, "c": 9.97, "beta": 118.84}, "sites": [["Fe", "4c", 0.25, 0.25, 0], ["Fe", "4e", 0, 0.5501, 0.25], ["P", "8f", 0.0108, 0.2352, 0.4779], ["P", "8f", 0.1942, 0.0056, 0.6974], ["O", "8f", 0.0371, 0.3744, 0.4083], ["O", "8f", 0.0452, 0.2591, 0.9166], ["O", "8f", 0.0777, 0.113, 0.1548], ["O", "8f", 0.1401, 0.1362, 0.5644], ["O", "8f", 0.2029, 0.4197, 0.8187], ["O", "8f", 0.2273, 0.077, 0.8471]], "relaxed_in": "r²SCAN+U (U = 2.5 eV on Fe)", "starting_structure": "a measured one from the Crystallography Open Database"}, "values": {"has_imaginary_modes": true, "most_imaginary_frequency_cm-1": -17, "most_imaginary_at": "q = (1/2, 1/2, 0)", "highest_frequency_cm-1": 1369, "optical_frequencies_at_gamma_cm-1": [52, 64, 70, 82, 86, 97, 114, 120, 124, 124, 141, 143, 149, 151, 158, 165, 167, 172, 180, 183, 195, 203, 205, 205, 211, 212, 221, 225, 231, 237, 240, 244, 259, 272, 276, 278, 301, 313, 313, 323, 329, 330, 331, 335, 340, 357, 370, 373, 381, 394, 398, 403, 406, 423, 439, 440, 446, 451, 458, 491, 496, 498, 503, 518, 524, 537, 558, 560, 561, 571, 575, 587, 597, 648, 669, 700, 702, 726, 730, 778, 802, 911, 911, 975, 999, 1014, 1023, 1046, 1048, 1065, 1071, 1086, 1105, 1115, 1116, 1129, 1158, 1200, 1253, 1256, 1263, 1269, 1300, 1318, 1321], "highest_longitudinal_frequency_at_gamma_cm-1": 1355, "frequencies_at_zone_boundary_cm-1": {"q = (1/2, 1/2, 0)": [-17, 59, 65, 72, 82, 86, 92, 95, 99, 102, 114, 124, 124, 128, 146, 149, 149, 159, 168, 172, 173, 173, 184, 185, 192, 197, 205, 208, 217, 218, 229, 234, 238, 247, 248, 252, 271, 277, 288, 293, 304, 310, 323, 324, 330, 339, 341, 349, 372, 375, 376, 385, 396, 398, 400, 405, 428, 434, 443, 447, 449, 456, 487, 499, 507, 514, 517, 519, 551, 558, 563, 565, 571, 580, 590, 594, 654, 665, 695, 705, 723, 742, 788, 795, 911, 911, 996, 1002, 1022, 1026, 1059, 1066, 1069, 1074, 1093, 1108, 1115, 1133, 1138, 1152, 1195, 1253, 1259, 1261, 1290, 1301, 1302, 1354], "q = (1, 0, 0)": [37, 64, 68, 74, 89, 90, 92, 100, 106, 113, 120, 122, 122, 132, 141, 145, 150, 161, 168, 170, 173, 181, 184, 200, 200, 201, 206, 215, 216, 223, 224, 226, 238, 239, 247, 254, 261, 280, 284, 291, 293, 324, 327, 330, 331, 335, 337, 346, 362, 372, 381, 392, 392, 393, 395, 410, 428, 434, 443, 446, 446, 450, 481, 490, 500, 515, 517, 538, 543, 551, 555, 563, 571, 582, 589, 596, 660, 668, 698, 707, 724, 749, 774, 796, 911, 911, 976, 991, 1031, 1040, 1053, 1062, 1072, 1099, 1106, 1107, 1109, 1117, 1121, 1156, 1211, 1244, 1267, 1267, 1272, 1278, 1307, 1369], "q = (0, 0, 1/2)": [43, 43, 57, 57, 68, 68, 93, 93, 101, 101, 111, 111, 142, 142, 148, 148, 154, 154, 161, 161, 186, 186, 190, 190, 190, 190, 209, 209, 228, 228, 234, 234, 244, 244, 246, 246, 273, 273, 289, 289, 305, 305, 327, 327, 332, 332, 343, 343, 354, 354, 386, 386, 396, 396, 406, 406, 434, 434, 443, 443, 453, 453, 499, 499, 511, 511, 514, 514, 557, 557, 560, 560, 572, 572, 593, 593, 661, 661, 707, 707, 728, 728, 790, 790, 911, 911, 991, 991, 1026, 1026, 1052, 1052, 1070, 1070, 1099, 1099, 1115, 1115, 1147, 1147, 1236, 1236, 1260, 1260, 1300, 1300, 1332, 1332], "q = (1/2, 1/2, 1/2)": [43, 47, 67, 74, 78, 88, 89, 90, 104, 106, 111, 113, 128, 137, 138, 148, 150, 152, 160, 169, 171, 186, 191, 193, 194, 204, 207, 212, 219, 220, 221, 225, 230, 244, 247, 255, 266, 278, 287, 299, 303, 317, 323, 332, 333, 336, 337, 344, 369, 376, 382, 385, 390, 394, 396, 398, 430, 432, 444, 449, 450, 455, 500, 503, 505, 506, 519, 529, 545, 553, 562, 564, 575, 576, 592, 594, 658, 659, 701, 704, 727, 738, 787, 793, 911, 911, 1006, 1007, 1017, 1028, 1051, 1061, 1071, 1075, 1093, 1098, 1117, 1122, 1141, 1149, 1235, 1239, 1263, 1270, 1275, 1295, 1312, 1357], "q = (1, 0, 1/2)": [55, 55, 61, 61, 92, 92, 96, 96, 113, 113, 120, 120, 129, 129, 144, 144, 159, 159, 160, 160, 174, 174, 179, 179, 209, 209, 216, 216, 217, 217, 222, 222, 236, 236, 253, 253, 274, 274, 283, 283, 316, 316, 327, 327, 334, 334, 342, 342, 361, 361, 384, 384, 394, 394, 400, 400, 431, 431, 446, 446, 448, 448, 495, 495, 510, 510, 520, 520, 546, 546, 557, 557, 578, 578, 592, 592, 661, 661, 704, 704, 732, 732, 789, 789, 911, 911, 992, 992, 1015, 1015, 1068, 1068, 1080, 1080, 1102, 1102, 1118, 1118, 1133, 1133, 1246, 1246, 1257, 1257, 1279, 1279, 1340, 1340]}, "dispersion_cm-1": {"(ζ, 0, 0)": {"ζ = 0": [0, 0, 0, 53, 64, 70, 82, 86, 97, 114, 120, 124, 125, 141, 144, 149, 151, "…", 1263, 1274, 1300, 1318, 1321], "ζ = 1/2*": [32, 42, 52, 57, 69, 86, 89, 92, 101, 105, 110, 122, 133, 141, 148, "…", 1265, 1274, 1290, 1303, 1353], "ζ = 1": [37, 64, 68, 74, 89, 90, 92, 100, 106, 113, 120, 122, 122, 132, 141, "…", 1267, 1272, 1278, 1307, 1369]}, "(0, ζ, 0)": {"ζ = 0": [0, 0, 0, 52, 64, 70, 82, 86, 97, 114, 121, 124, 124, 141, 143, 149, 151, 158, "…", 1269, 1272, 1300, 1318, 1355], "ζ = 1/3*": [-31, 47, 62, 67, 71, 78, 80, 87, 108, 112, 114, 116, 126, 137, 141, "…", 1267, 1278, 1301, 1313, 1357], "ζ = 1/2*": [-8, 58, 69, 71, 79, 80, 92, 93, 105, 108, 113, 124, 130, 133, 142, "…", 1263, 1281, 1303, 1307, 1360], "ζ = 1": [37, 64, 68, 74, 89, 90, 92, 100, 106, 113, 120, 122, 122, 132, 141, "…", 1267, 1272, 1278, 1307, 1369]}, "(0, 0, ζ)": {"ζ = 0": [0, 0, 0, 53, 64, 70, 82, 86, 97, 114, 120, 124, 127, 141, 149, 150, 151, "…", 1263, 1300, 1318, 1321, 1330], "ζ = 1/8*": [-8, 14, 25, 54, 67, 70, 83, 87, 98, 109, 120, 124, 126, 144, 149, "…", 1263, 1300, 1314, 1324, 1331], "ζ = 1/4*": [11, 28, 43, 57, 69, 74, 84, 92, 95, 106, 116, 122, 131, 144, 148, "…", 1262, 1298, 1309, 1327, 1332], "ζ = 1/2": [43, 43, 57, 57, 68, 68, 93, 93, 101, 101, 111, 111, 142, 142, 148, 148, 154, 154, 161, 161, 186, 186, 190, 190, 190, 190, 209, 209, 228, 228, "…", 1147, 1147, 1236, 1236, 1260, 1260, 1300, 1300, 1332, 1332]}}, "density_of_states": {"bin_width_cm-1": 100, "percent_of_modes": [8, 16, 14, 14, 8, 11, 2, 5, 0, 3, 7, 5, 5, 2], "percent_imaginary": 0.1}, "mean_frequency_cm-1": null, "zero_point_energy_meV_per_atom": null, "vibrational_entropy_J_per_K_mol_atoms": null, "isochoric_heat_capacity_J_per_K_mol_atoms": null}, "ground_state": {"method": "r²SCAN+U", "program": "our DFT code", "energy_above_hull_meV_per_atom": 0, "magnetic_order": "antiferromagnetic"}, "notes_on_the_results": {"notes": ["There are imaginary modes at 1 of the 6 wavevectors that were calculated. The lowest calculated mode is 17i cm⁻¹ at q = (1/2, 1/2, 0). It has 61% of its kinetic energy on O and 33% on P. O moves furthest. So the crystal would probably distort at 0 K, unless zero-point motion prevents it. Heat can make such a structure stable, which harmonic phonons can't show. The interpolation between the waves goes down to 31i cm⁻¹, which may be its own error.", "The sums over the modes don't count as values, since they need every mode to be real. With every imaginary mode taken as a real one of the same size, the sums over the zone give a mean frequency of 515 cm⁻¹, a zero-point energy of 95.7 meV per atom, and at 298 K an entropy of 16.5 and a heat capacity of 15.9 J/(K·mol of atoms). The lowest gap in the spectrum runs from 410 to 423 cm⁻¹.", "The forces are those of its calculated antiferromagnetic order at 0 K.", "The dispersion's lines are in the reciprocal axes of the conventional cell, and run from Γ up to the wave that doubles the primitive cell. A point with * is interpolated, which is least sure for the lowest branches, and can make a real mode imaginary. At ζ = 0 the longitudinal modes have their shift for that direction. A mode with * that lies below the lowest calculated one may be the interpolation's own error. Here the interpolation may well make the lowest modes too soft. Only the lowest and the highest modes are listed, and … stands for the rest."]}, "run_times": {"this_property": ["Our DFT code, r²SCAN+U single point, 253 runs (spin-polarised): from 1.8 min (72 atoms, 32 k-points) to 15 min (144 atoms, 16 k-points) on 16 vCPUs (AMD EPYC), summing to 36 h.", "Our DFT code, PBEsol+U single point, 3 runs (72 atoms, spin-polarised): from 30 s (18 k-points) to 48 s (60 k-points) on 16 vCPUs (AMD EPYC), summing to 1.8 min.", "Our DFT code, PBEsol+U search for the lowest filling of the orbitals (72 atoms, 4 k-points, spin-polarised, light settings): 95 s on 16 vCPUs (AMD EPYC).", "Our DFT code, PBEsol+U relaxation (72 atoms, 18 k-points, spin-polarised, 8 steps): 62 s on 16 vCPUs (AMD EPYC).", "Our DFT code, PBEsol+U single point with band energies, 3 runs (72 atoms, 60 k-points, spin-polarised): from 52 s (bands at 11 k-points) to 2.1 min (bands at 60 k-points) on 16 vCPUs (AMD EPYC), summing to 4.8 min.", "Our DFT code, PBEsol+U DFPT permittivity and Born charges with their ground state (72 atoms, 18 k-points, spin-polarised): 52 min on 16 vCPUs (AMD EPYC).", "phonopy, phonon spectrum and thermal properties from given force constants (36 atoms): 66 s on 4 vCPUs (Intel Xeon).", "phonopy, phonon density of states from given force constants (36 atoms): 23 s on 4 vCPUs (Intel Xeon).", "phonopy, phonon dispersion from given force constants (36 atoms): 3 s on 4 vCPUs (Intel Xeon).", "Together these used 588 vCPU-hours."]}}